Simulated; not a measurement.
{"formula": "Nd2W3O12", "space_group": "C2/c", "property": "elastic stiffness", "method": {"name": "r²SCAN, from the stresses under strains of about 1% with the atoms relaxed, at 0 K", "program": "our DFT code", "known_error": "In our tests of r²SCAN on semiconductors and insulators without moments, the bulk modulus was typically 6% from the measured one (167 crystals), and the shear modulus 4%, mostly too high (57)."}, "notes": ["The constants are the independent ones, in Voigt's notation, with x along a and y in the plane of a and b.", "The first three moduli are a polycrystal's, as Hill's means of Reuss's and Voigt's bounds, and they give the sound speeds and the Debye temperature. The hydrostatic bulk modulus is a single crystal's, in the limit of zero pressure. The minimum conductivity is Cahill's estimate of what vibrations alone would carry in the same solid fully disordered, at high temperature, and isn't the crystal's.", "An elastically stable crystal can still have unstable vibrations.", "With 4f held in the core, any softening from those electrons' order or their response to a strain is left out. In our tests on 19 such crystals of trivalent lanthanides, eight of them elements, the bulk modulus was typically 4% from the measured one.", "The values leave out spin–orbit coupling.", "The remaining notes are on the crystal's structure and ground state.", "Nd is calculated as trivalent, with its 4f electrons held in the core, so their moment and levels are left out. Its PAW file is pslibrary's, regenerated with an added f projector that was set by agreement with VASP.", "The gap in r²SCAN is usually too narrow, but the 4f levels that are left out, above all Pr's and Tb's, can really lie inside a wide gap, and make the real one narrower still.", "The ground state's values with spin–orbit coupling are our DFT code's without it, plus the changes that VASP finds in r²SCAN, since our DFT code can't add it with our PAW files that hold 4f electrons in the core."], "values": {"bulk_modulus_GPa": 70.5, "shear_modulus_GPa": 35.2, "young_modulus_GPa": 90.6, "poisson_ratio": 0.29, "elastically_stable": true, "elastic_constants_GPa": {"C11": 130, "C12": 34.3, "C13": 47.0, "C22": 118, "C23": 49.5, "C33": 126, "C44": 32.8, "C55": 25.0, "C66": 45.5, "C15": -2.7, "C25": -6.3, "C35": 9.5, "C46": -4.2}, "density_g_per_cm3": 6.91, "hydrostatic_bulk_modulus_GPa": 70.3, "bulk_modulus_bounds_GPa": [70.3, 70.7], "shear_modulus_bounds_GPa": [33.6, 36.9], "universal_anisotropy_index": 0.5, "bulk_over_shear_modulus": 2.0, "young_moduli_along_x_y_z_GPa": [109, 92.8, 90.5], "linear_compressibilities_along_x_y_z_per_TPa": [4.84, 5.43, 3.96], "longitudinal_sound_speed_km_per_s": 4.12, "transverse_sound_speed_km_per_s": 2.26, "mean_sound_speed_km_per_s": 2.52, "debye_temperature_K": 307, "minimum_lattice_thermal_conductivity_W_per_m_K": 0.81}, "measured": ["Measured: density 7030 kg/m³."], "structure": {"cell": {"a": 7.797, "b": 11.645, "c": 11.599, "beta": 109.7}, "sites": [["Nd", "8f", 0.1795, 0.1265, 0.0943], ["W", "4e", 0, 0.8822, 0.25], ["W", "8f", 0.1555, 0.3556, 0.5489], ["O", "8f", 0.0122, 0.0406, 0.888], ["O", "8f", 0.0696, 0.2993, 0.9605], ["O", "8f", 0.1155, 0.2129, 0.4245], ["O", "8f", 0.1383, 0.4641, 0.4414], ["O", "8f", 0.1935, 0.2058, 0.7807], ["O", "8f", 0.2221, 0.4261, 0.6938]], "relaxed_in": "r²SCAN", "starting_structure": "a measured one from the Crystallography Open Database"}, "ground_state": {"method": "r²SCAN", "program": "our DFT code", "energy_above_hull_meV_per_atom": 0, "magnetic_order_without_4f_moments": "none"}, "run_times": {"this_property": ["Our DFT code, r²SCAN relaxation in a fixed cell for the elastic constants, 4 runs (34 atoms, 45 k-points): from 76 s (6 steps) to 4.1 min (5 steps) on 4 vCPUs, summing to 9.9 min.", "Our DFT code, r²SCAN relaxation in a fixed cell for the elastic constants, 3 runs (34 atoms, 45 k-points): from 33 s (6 steps) to 81 s (5 steps) on 16 vCPUs, summing to 2.8 min.", "Our DFT code, r²SCAN relaxation in a fixed cell for the elastic constants, 2 runs (34 atoms, 45 k-points): 4 s (3 steps) and 5 s (5 steps) on one H100 GPU.", "Together these used 85 vCPU-minutes and 9 s of an H100."]}}